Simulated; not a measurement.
{"formula": "Tl2MnU2Se6", "space_group": "C2/m", "property": "relaxed structure and formation energy", "method": {"name": "r²SCAN+rVV10", "program": "dft", "known_error": "On compounds of Pa to Cm in our tests, with or without rVV10, it missed over 50 measured formation enthalpies by 0.07 to 0.08 eV per atom and 147 volumes by 2.2% on average. Its competing phases and elements may have used any of our builds. Put on one zero, their energies agreed within 0.13 meV per atom in nine of ten, but about one magnetic run in fifty ended in another state."}, "notes": ["A learned potential took the relaxation's first steps, and DFT finished it. No distortion of lower symmetry was looked for, except any that an order of spins or orbitals brings, so the crystal may be unstable against one.", "The values with spin–orbit coupling rest on a further run, with no atom moved and the spins started along c. All the others leave it out. With Pa to Cm we haven't tested the coupling's effect on the formation energy against measurement, and it can differ much between functionals and between programs.", "The hull is built from a list of measured and predicted phases of these elements, in the same method. Most of those were relaxed by a learned potential and then loosely by DFT, which in a few left the potential's cell as it was.", "In our tests the cohesive energies of 22 transition metals missed by 0.4 eV per atom on average, and a compound carries its elements' errors in proportion.", "In our tests the cohesive energies of Th to Cm missed by up to 1 eV per atom.", "Without spin–orbit coupling, which lowers free atoms of Tl, Pb, Bi and Po, the cohesive energy is too high.", "A label such as Se1 counts that element's sites, in the structure's order.", "Our list of phases has no other structure of this formula, so none was compared.", "A partly filled 5f shell has several states in r²SCAN, and a calculation can end in one that is up to 0.1 eV per atom above the lowest, with another gap and another ranking of the magnetic orders.", "The moments on uranium are the spins alone, without the orbital moment, which opposes the spin and is usually as large or larger. The real moments on uranium, and their order, may be quite different, or they may vanish.", "Uranium has no stable isotope, so this crystal is radioactive.", "Without a U, r²SCAN+rVV10 can turn an insulating sulfide or selenide with moments into a metal, as r²SCAN did GaV₄S₈ in our tests, though most such metals had no gap in HSE06 either.", "r²SCAN+rVV10 can give a metal moments that are too large, or that the real one lacks, and can choose the wrong order."], "caution": "Some of these results are doubtful; see the notes after them.", "values": {"formation_energy_eV_per_atom": -1.109, "energy_above_hull_meV_per_atom": 43, "cohesive_energy_eV_per_atom": 4.42, "band_gap_eV": 0.0, "states_at_fermi_level_per_eV_per_atom": 0.21, "unenhanced_sommerfeld_coefficient_mJ_per_K2_per_mol_of_atoms": 0.49, "density_g_per_cm3": 7.14, "volume_Å3_per_atom": 29.91, "magnetic_order": "ferromagnetic", "kind_of_order_is_decided_in_this_method": false, "net_moment_μB_per_formula_unit": 9.0, "formation_energy_with_spin_orbit_eV_per_atom": -1.087, "band_gap_with_spin_orbit_eV": 0.0, "states_at_fermi_level_with_spin_orbit_per_eV_per_atom": 0.23, "dimensions_of_bonding": 3, "is_polar": false, "nearest_neighbours_Å": {"Mn–Se": 2.73, "U–Se": 2.82, "Tl–Se": 3.27}, "neighbours": {"Tl": "6 Se (2 at 3.27, 2 at 3.28 and 2 at 3.29 Å) [TlSe₆ octahedron, angles 74 to 105°]", "Mn": "6 Se (2 at 2.73 and 4 at 2.79 Å) [MnSe₆ octahedron]", "U": "6 Se (2 at 2.82 and 4 at 2.83 Å) [USe₆ octahedron, angles 86 to 94°]", "Se1": "1 Mn at 2.73 Å, 2 U at 2.82 Å and 2 Tl at 3.28 Å", "Se2": "1 Mn at 2.79 Å, 2 U at 2.83 Å and 2 Tl at 3.27 and 3.29 Å"}, "lowest_mixture_of_other_formulas": [{"formula": "Tl2USe3", "space_group": "Fddd", "share_of_atoms": 0.545, "formation_energy_eV_per_atom": -1.031, "structure_is_from": "Alexandria"}, {"formula": "MnUSe3", "space_group": "Cmcm", "share_of_atoms": 0.455, "formation_energy_eV_per_atom": -1.298, "structure_is_from": "the Materials Project"}], "energy_above_that_mixture_meV_per_atom": 43}, "structure": {"cell": {"a": 7.021, "b": 12.134, "c": 8.074, "beta": 106.98}, "sites": [["Tl", "4g", 0, 0.1676, 0], ["Mn", "2c", 0, 0, 0.5], ["U", "4h", 0, 0.3336, 0.5], ["Se", "4i", 0.2556, 0, 0.3023], ["Se", "8j", 0.2326, 0.1643, 0.7035]], "relaxed_in": "r²SCAN+rVV10", "before_relaxation": {"source": "a calculated one from the Alexandria database", "space_group": "C2/m", "cell": {"a": 7.007, "b": 12.134, "c": 8.227, "beta": 106.69}, "sites": [["Tl", "4g", 0, 0.1685, 0], ["Mn", "2c", 0, 0, 0.5], ["U", "4h", 0, 0.3335, 0.5], ["Se", "4i", 0.2532, 0, 0.3048], ["Se", "8j", 0.2302, 0.163, 0.6989]]}}, "notes_on_the_results": {"notes": ["The states at the Fermi level are averaged over about 0.1 eV. Its bands overlap so little that this average may be what gives it most of them, so they and the Sommerfeld coefficient are only rough.", "Through its 6 Se, Tl shares edges with 3 Tl, 2 Mn and 4 U, and corners with 2 Mn and 4 U. Through its 6 Se, Mn shares edges with 4 Tl and 6 U, and corners with 4 Tl. Through its 6 Se, U shares edges with 4 Tl, 3 Mn and 3 U, and corners with 4 Tl.", "The formation energy is relative to hcp Tl, antiferromagnetic δ-Mn (lower in r²SCAN+rVV10 than its usual form), α-U and trigonal Se.", "The magnetic order is undecided, since the lowest states are too close to rank with confidence.", "It has no gap, as the valence and conduction bands overlap, by at least 0.07 eV. r²SCAN puts the filled 5f levels of uranium too high and the empty ones too low, which can close a gap, and then makes its magnetic order unreliable.", "With spin–orbit coupling it has no gap, as the valence and conduction bands, of both spins together, overlap by at least 0.03 eV. Without it there is none, as they overlap by at least 0.07 eV. The two overlaps come from different k-points, so a change in them needn't all be the coupling's."]}, "run_times": {"relaxation_and_ground_state": ["The learned potential PET-OMat, first guess at the structure, which DFT may not use (11 atoms): 12 s on 4 vCPUs (AMD EPYC).", "r²SCAN+rVV10 single point (11 atoms, 30 k-points, spin-polarised): 37 s on 4 vCPUs (Intel Xeon).", "r²SCAN+rVV10 single point, 14 runs (spin-polarised, light settings): from 12 s (11 atoms, 192 k-points) to 3.8 min (44 atoms, 48 k-points) on 16 vCPUs, summing to 12 min.", "r²SCAN+rVV10 relaxation, 4 runs (spin-polarised): from 96 s (11 atoms, 108 k-points, 3 steps) to 12 min (22 atoms, 147 k-points, 2 steps) on 16 vCPUs, summing to 23 min.", "r²SCAN+rVV10 single point with band energies, 4 runs (11 atoms, 294 k-points, spin-polarised): from 35 s (bands at 26 k-points) to 78 s (bands at 219 k-points) on 16 vCPUs (Intel Xeon), summing to 4.0 min.", "r²SCAN+rVV10 single point with density of states (11 atoms, 63 k-points, 504-point k-mesh for the density of states, spin-polarised): 36 s on 16 vCPUs (Intel Xeon).", "r²SCAN+rVV10+SOC single point with density of states (11 atoms, 63 k-points, 504-point k-mesh for the density of states): 8.7 min on 16 vCPUs (Intel Xeon).", "r²SCAN+rVV10+SOC single point with band energies (11 atoms, 63 k-points, bands at 18 k-points): 74 s on 16 vCPUs (Intel Xeon).", "Together these used 13 vCPU-hours."]}}